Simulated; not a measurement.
{"formula": "ThCoSn", "space_group": "P-62m", "property": "surface energy and work function", "of": {"face": "(1 1 -2 1)", "terminations": ["CoSn, with Th at 0.47 Å beneath it as cut", "2 Co, with 2 Th at 0.23 Å beneath it as cut"]}, "method": {"name": "r²SCAN on a slab", "program": "dft", "known_error": "In our r²SCAN tests, work functions were 0.2 eV too low on average and up to 0.7 (37 faces of 16 crystals), and five elements' mean surface energies within 21% of measurement; compounds' are untested."}, "notes": ["The slab has no spin, so any moment that Co would take up at the face is left out.", "The surface stress is rough: in our test on one face of a metal, it went from 0.8 to 1.9 N/m with the mesh and the thickness.", "The cut breaks 13.0 Th–Sn (3.20 to 3.34 Å), 10.1 Th–Co (3.00 to 3.04 Å), 7.2 Co–Sn (2.72 to 2.81 Å), 5.8 Th–Th (3.83 Å) and 2.9 Sn–Sn (3.15 Å) bonds per nm², for the two new faces together.", "The slab's two sides differ, so its energy and stress are their means, and any pair of numbers is in the order of the terminations.", "The slab is bare and stoichiometric. A learned potential (PET-OMat) chose its cut and starting positions, from which r²SCAN relaxed it, with its middle held. A reconstruction may have been missed, and no other thickness was tried.", "The values leave out spin–orbit coupling."], "values": {"mean_surface_energy_J_per_m2": 1.2, "work_function_eV": [3.96, 3.28], "mean_tensile_surface_stress_averaged_over_directions_N_per_m": 1.7, "outer_atoms_move_out_from_slab_middle_A": [{"Sn": 0.08, "Co": -0.3}, {"Co": -0.54}]}, "structure": {"cell": {"a": 7.339, "c": 4.053}, "sites": [["Th", "3f", 0.4142, 0, 0], ["Co", "1a", 0, 0, 0], ["Co", "2d", "1/3", "2/3", 0.5], ["Sn", "3g", 0.7523, 0, 0.5]], "relaxed_in": "r²SCAN", "starting_structure": "a calculated one from the Materials Project", "slab": {"atoms": 36, "thickness_A": 10.9, "surface_cell": {"a": 8.38, "b": 8.38, "gamma": 98.6}}}, "ground_state": {"method": "r²SCAN", "program": "dft", "energy_above_hull_meV_per_atom": 0, "magnetic_order": "none"}, "run_times": {"this_property": ["The learned potential PET-OMat, first guess at the structure, which DFT may not use (9 atoms): 9 s on 4 vCPUs (Intel Xeon).", "The learned potential PET-OMat, screening and relaxations of candidate slabs, 3 runs (at most 112 atoms): from 26 s (1 face) to 3.4 min (11 faces) on 16 vCPUs (AMD EPYC), summing to 4.5 min.", "r²SCAN relaxation in a fixed cell, 4 runs (cell with vacuum): from 26 s (18 atoms, 45 k-points, 6 steps) to 92 s (36 atoms, 25 k-points, 5 steps) on 16 vCPUs, summing to 4.1 min.", "r²SCAN single point, 5 runs: from 20 s (27 atoms, 64 k-points, cell with vacuum) to 1.9 min (36 atoms, 56 k-points, cell with vacuum) on 16 vCPUs (AMD EPYC), summing to 5.8 min.", "r²SCAN single point, 3 runs (9 atoms): from 42 s (1,024 k-points) to 2.4 min (1,232 k-points) on 4 vCPUs (Intel Xeon), summing to 5.3 min.", "Together these used 4.2 vCPU-hours.", "These runs were for 4 cuts of its faces together."]}}